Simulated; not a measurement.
{"formula": "Sc5TaC4", "space_group": "C2/m", "property": "plasma frequency and Fermi velocity", "method": {"name": "r²SCAN", "program": "The DFT code and BoltzTraP2 26.3.1", "known_error": "In our tests on 28 metals, its plasma frequencies missed the measured ones by 13% in the median and were mostly too high, most of all in the magnets Fe and FeSn, at 1.7 and 2.6 times the measured."}, "notes": ["BoltzTraP2 interpolated the bands from 2799 irreducible k-points. The sums over the Fermi surface are at 300 K, without spin–orbit coupling. The plasma frequency is Drude's, unscreened. All electrons are taken to have one mean free path λ, which isn't calculated. Correlations that make electrons heavier are left out."], "values": {"plasma_frequency_eV": 1.83, "rms_fermi_velocity_1e5_m_per_s": 2.39, "resistivity_times_mean_free_path_1e-16_ohm_m2": 40.2, "lowest_plasma_frequency_eV": 1.33, "highest_plasma_frequency_eV": 2.16, "resistivity_times_mean_free_path_along_best_axis_1e-16_ohm_m2": 29.3, "resistivity_times_mean_free_path_along_worst_axis_1e-16_ohm_m2": 77.7}, "structure": {"cell": {"a": 14.25, "b": 3.26, "c": 6.569, "beta": 103.22}, "sites": [["Sc", "2a", 0, 0, 0], ["Sc", "4i", 0.3334, 0, 0.6486], ["Sc", "4i", 0.3396, 0, 0.1857], ["Ta", "2c", 0, 0, 0.5], ["C", "4i", 0.1629, 0, 0.5848], ["C", "4i", 0.4994, 0, 0.7421]], "relaxed_in": "r²SCAN", "starting_structure": "a calculated one from the Alexandria database"}, "ground_state": {"method": "r²SCAN", "program": "dft", "energy_above_hull_meV_per_atom": 0, "magnetic_order": "none"}, "notes_on_the_results": {"notes": ["The plasma frequency is 2.16 eV along b, 1.90 at 13° from a and 1.33 at 13° from the normal to the ab plane, with a root mean square of 1.83. On their own k-mesh, these sums have 0.33 states per eV and atom at the Fermi level.", "The resistivity times λ is 29.3 × 10⁻¹⁶ Ω m² along b, 36.0 at 4° from a and 77.7 at 4° from the normal to the ab plane, with a harmonic mean of 40.2."]}, "run_times": {"this_property": ["r²SCAN single point with band energies, 8 runs (10 atoms, 288 k-points): from 11 s (bands at 320 k-points) to 27 s (bands at 1,132 k-points) on 16 vCPUs, summing to 2.4 min.", "BoltzTraP2, band interpolation and Boltzmann transport, 4 runs (10 atoms, 4 bands): from 3 s (168 irreducible k-points) to 30 s (2,799 irreducible k-points) on 4 vCPUs (AMD EPYC), summing to 41 s.", "Together these used 42 vCPU-minutes."]}}